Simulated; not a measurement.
{"formula": "CoPd5", "space_group": "R32", "property": "relaxed structure and formation energy", "method": {"name": "r²SCAN", "program": "dft", "known_error": "On magnetic metals in our tests, it missed measured formation enthalpies by 0.08 eV per atom and volumes by 2% on average. Its competing phases and elements may have used any of our builds. Put on one zero, their energies agreed within 0.13 meV per atom in nine of ten, but about one magnetic run in fifty ended in another state."}, "notes": ["A learned potential took the relaxation's first steps, and DFT finished it. No distortion of lower symmetry was looked for, except any that an order of spins or orbitals brings, so the crystal may be unstable against one.", "The hull is built from a list of measured and predicted phases of these elements, in the same method. Most of those were relaxed by a learned potential and then loosely by DFT, which in a few left the potential's cell as it was.", "In our tests the cohesive energies of 22 transition metals missed by 0.4 eV per atom on average, and a compound carries its elements' errors in proportion.", "The states at the Fermi level are averaged over about 0.1 eV.", "A label such as Pd1 counts that element's sites, in the structure's order.", "The formation energy is relative to ferromagnetic fcc Co (lower in r²SCAN than its usual form) and fcc Pd (ferromagnetic in r²SCAN, unlike the real metal; the moments lower that metal by about 10 meV per Pd atom).", "r²SCAN puts the magnetic metals Cr, Fe and Co too low in energy beside many of their compounds, so one that has been made can seem unstable, most of all where that element is among its competing phases. In our tests, the formation energies of CoSb, Co₂P, Zr₂Co, HfCo₂, FeGe, FeSi and Cr₃Si lay about 0.1 to 0.2 eV per atom above measured ones, but those of Pt's alloys with Cr or Fe (CrPt₃, FePt, FePt₃ and Fe₃Pt) lay about as far below.", "r²SCAN can give a metal moments that are too large, or that the real one lacks, and can choose the wrong order."], "values": {"formation_energy_eV_per_atom": 0.021, "energy_above_hull_meV_per_atom": 43, "cohesive_energy_eV_per_atom": 4.18, "band_gap_eV": 0.0, "states_at_fermi_level_per_eV_per_atom": 1.19, "unenhanced_sommerfeld_coefficient_mJ_per_K2_per_mol_of_atoms": 2.8, "density_g_per_cm3": 11.24, "volume_Å3_per_atom": 14.55, "magnetic_order": "ferromagnetic", "kind_of_order_is_decided_in_this_method": true, "net_moment_μB_per_formula_unit": 3.79, "dimensions_of_bonding": 3, "is_polar": false, "nearest_neighbours_Å": {"Pd–Pd": 2.72, "Co–Pd": 2.74}, "neighbours": {"Co": "12 Pd at 2.74 Å [anticuboctahedron]", "Pd1": "3 Co at 2.74 Å and 9 Pd (6 at 2.74 and 3 at 2.75 Å) [anticuboctahedron]", "Pd2": "10 Pd at 2.72 to 2.76 Å and 2 Co at 2.74 Å [anticuboctahedron]"}, "lowest_mixture_of_other_formulas": [{"formula": "CoPd8", "space_group": "I4/mmm", "share_of_atoms": 0.75, "formation_energy_eV_per_atom": -0.021, "structure_is_from": "OQMD"}, {"formula": "CoPd2", "space_group": "I4/mmm", "share_of_atoms": 0.25, "formation_energy_eV_per_atom": -0.025, "structure_is_from": "Alexandria"}], "energy_above_that_mixture_meV_per_atom": 43}, "structure": {"cell": {"a": 4.739, "c": 13.462}, "sites": [["Co", "3a", 0, 0, 0], ["Pd", "6c", 0, 0, 0.3338], ["Pd", "9e", 0.3368, 0, 0.5]], "relaxed_in": "r²SCAN", "before_relaxation": {"source": "a calculated one from the Alexandria database", "space_group": "R32", "cell": {"a": 4.771, "c": 13.547}, "sites": [["Co", "3a", 0, 0, 0], ["Pd", "6c", 0, 0, 0.3345], ["Pd", "9e", 0.3372, 0, 0.5]]}}, "notes_on_the_results": {"notes": ["Another structure of this formula, one from Alexandria in space group Cmmm, lies 38 meV per atom below the crystal. That structure has a formation energy of −0.017 eV per atom and 14.4 Å³ per atom, and is listed with 6 atoms in its primitive cell. On its own mesh of k-points, that structure's gap is zero in r²SCAN."]}, "run_times": {"relaxation_and_ground_state": ["The learned potential PET-OMat, first guess at the structure, which DFT may not use (6 atoms): 9 s on 4 vCPUs (AMD EPYC).", "r²SCAN single point, 6 runs (6 atoms): from 21 s (432 k-points, light settings) to 93 s (11×11×11 k-mesh, spin-polarised) on 4 vCPUs (Intel Xeon), summing to 3.8 min.", "r²SCAN single point, 4 runs (spin-polarised): from 43 s (12 atoms, 576 k-points) to 3.0 min (24 atoms, 128 k-points, light settings) on 16 vCPUs, summing to 5.7 min.", "r²SCAN relaxation, 2 runs (spin-polarised): 8 s (6 atoms, 448 k-points, 4 steps) and 41 s (12 atoms, 240 k-points, 5 steps) on 16 vCPUs (AMD EPYC).", "r²SCAN single point (12 atoms, 256 k-points, spin-polarised, light settings): 72 s on 4 vCPUs (Intel Xeon).", "r²SCAN single point with band energies (6 atoms, 11×11×11 k-mesh, bands at 288 k-points, spin-polarised): 17 s on 16 vCPUs (AMD EPYC).", "Together these used 2.1 vCPU-hours."]}}